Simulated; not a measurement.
{"formula": "Ni3(O2)4", "space_group": "R-3", "property": "surface energy and work function", "of": {"face": "(1 0 -1 1)", "terminations": ["2 O, with 2 Ni at 0.39 Å beneath it as cut", "2 O, with Ni at 0.42 Å beneath it as cut"]}, "method": {"name": "r²SCAN on a slab", "program": "dft", "known_error": "In our r²SCAN tests on four faces of Fe and Ni, work functions were 0.25 to 1.0 eV too low, and Fe's mean surface energy matched measurement; other magnets' are untested."}, "notes": ["The slab was started in the crystal's magnetic order, and no other was tried at the face.", "The surface stress is rough: in our test on one face of a metal, it went from 0.8 to 1.9 N/m with the mesh and the thickness.", "The moments are sizes, for each element's outermost atoms, however deep those lie. Each is within a sphere whose radius is about 0.4 of its atom's shortest bond, so a change in that bond at the face changes the value by that alone.", "The cut breaks 13.9 Ni–O (1.97 to 2.00 Å) bonds per nm², for the two new faces together.", "The slab's two sides differ, so its energy and stress are their means, and any pair of numbers is in the order of the terminations.", "The slab's atoms weren't shaken in DFT, so any distortion that orders the orbitals at the face may have been missed. In our tests with a U on six faces whose ions have a choice of orbitals, shaking lowered two surface energies, by 12 and 23%.", "The slab is bare and stoichiometric. A learned potential (PET-OMat) chose its cut and starting positions, from which r²SCAN relaxed it, with its middle held. A reconstruction may have been missed, and no other thickness was tried.", "The remaining notes are on the crystal's structure and ground state.", "Without a U, r²SCAN can turn an insulating oxide or halide with moments into a metal.", "r²SCAN can give a metal moments that are too large, or that the real one lacks, and can choose the wrong order."], "caution": "Some of these results are doubtful; see the notes after them.", "structure": {"cell": {"a": 6.619, "c": 7.949}, "sites": [["Ni", "9d", 0.5, 0, 0.5], ["O", "6c", 0, 0, 0.0917], ["O", "18f", 0.0493, 0.4332, 0.026]], "relaxed_in": "r²SCAN", "starting_structure": "a calculated one from the Open Quantum Materials Database", "slab": {"atoms": 33, "thickness_A": 13.9, "surface_cell": {"a": 4.64, "b": 4.66, "gamma": 89.3}}}, "values": {"mean_surface_energy_J_per_m2": 0.83, "work_function_eV": [5.46, 5.65], "mean_tensile_surface_stress_averaged_over_directions_N_per_m": 1.2, "outer_atoms_move_out_from_slab_middle_A": [{"O": {"least": -0.02, "greatest": 0.14}}, {"O": -0.02}], "moment_within_spheres_of_topmost_atoms_μB": [{"Ni": 1.44}, {"Ni": 1.3}], "their_moment_within_spheres_in_the_crystal_μB": [{"Ni": 1.34}, {"Ni": 1.29}]}, "ground_state": {"method": "r²SCAN", "program": "dft", "energy_above_hull_meV_per_atom": 182, "magnetic_order": "ferrimagnetic"}, "notes_on_the_results": {"notes": ["In r²SCAN+U (U = 2.4 eV on Ni) the crystal is a metal. Here it's relaxed and cut without the U, which our slabs keep only for closed shells, or for magnets with a clear gap. The slab's d or f electrons may still have settled in other orbitals than the crystal's, which isn't checked directly.", "The remaining notes are on the crystal's structure and ground state.", "In its magnetic order, a distortion strains the crystal by up to 0.2%, which is averaged out in the structure that is given."]}, "run_times": {"this_property": ["The learned potential PET-OMat, first guess at the structure, which DFT may not use (11 atoms): 8 s on 4 vCPUs (Intel Xeon).", "The learned potential PET-OMat, screening and relaxations of candidate slabs, 3 runs (at most 96 atoms): from 2.3 min (1 face) to 6.0 min (12 faces) on 16 vCPUs (AMD EPYC), summing to 13 min.", "r²SCAN relaxation in a fixed cell (33 atoms, 64 k-points, spin-polarised, cell with vacuum, 6 steps): 8 s on one H100 GPU.", "r²SCAN relaxation in a fixed cell, 3 runs (spin-polarised, cell with vacuum): from 4.0 min (88 atoms, 25 k-points, 7 steps) to 6.9 min (44 atoms, 48 k-points, 9 steps) on 16 vCPUs (AMD EPYC), summing to 16 min.", "r²SCAN single point, 2 runs (spin-polarised): 5 s (11 atoms, 2,016 k-points) and 9 s (33 atoms, 144 k-points, cell with vacuum) on one H100 GPU.", "r²SCAN single point, 5 runs (spin-polarised): from 48 s (11 atoms, 2,160 k-points) to 6.4 min (88 atoms, 49 k-points, cell with vacuum) on 16 vCPUs (AMD EPYC), summing to 20 min.", "Together these used 13 vCPU-hours and 22 s of an H100.", "These runs were for 4 cuts of its faces together."]}}